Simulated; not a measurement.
{"formula": "Sc6PtCu5", "space_group": "Cmmm", "property": "Bader charges", "method": {"name": "r²SCAN, with Bader's analysis of the density", "program": "our DFT code", "known_error": "In our tests on over 100 crystals, our DFT code's and VASP's mean charges of an element differed by 0.01 e in the median, and by about 0.3 e at most, in perchlorates, where our DFT code's match a calculation with all the electrons."}, "notes": ["Sites are numbered by element in the order of the structure's list, and are given only where an element's atoms differ by 0.05 e or more.", "A Bader charge is not an oxidation state: in a salt it's usually smaller, and in an alloy it also counts how the atoms share the space.", "Our own script averages the atoms' charges, and gives any maximum of the density on a bond between two like atoms of a non-metal or metalloid to those atoms.", "Electrons between the atoms, as in an electride, count as an atom's unless the density has a maximum there.", "The values leave out spin–orbit coupling."], "structure": {"cell": {"a": 4.577, "b": 13.761, "c": 6.505}, "sites": [["Sc", "4k", 0, 0, 0.2504], ["Sc", "8n", 0, 0.3328, 0.2509], ["Pt", "2b", 0.5, 0, 0], ["Cu", "2c", 0.5, 0, 0.5], ["Cu", "4i", 0, 0.1678, 0], ["Cu", "4j", 0, 0.1632, 0.5]], "relaxed_in": "r²SCAN", "starting_structure": "a calculated one from the Alexandria database"}, "values": {"mean_charges_e": {"Sc": 1.53, "Pt": -2.25, "Cu": -1.38}, "charges_of_unlike_sites_e": {"Cu1": -1.3, "Cu2": -1.29, "Cu3": -1.52}, "mean_basin_volumes_Å3": {"Sc": 11.3, "Pt": 28.6, "Cu": 21.7}}, "ground_state": {"method": "r²SCAN", "program": "our DFT code", "energy_above_hull_meV_per_atom": 0, "magnetic_order": "none"}, "run_times": {"this_property": ["Our DFT code, r²SCAN single point with Bader charges (12 atoms, 432 k-points): 1.8 min on 4 vCPUs (Intel Xeon)."]}}